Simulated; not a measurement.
{"formula": "Sn3Ir2S3", "space_group": "R-3", "property": "spin–orbit splittings at the band edges", "method": {"name": "r²SCAN with spin–orbit coupling", "program": "dft", "known_error": "In our tests on 11 semiconductors with no atom heavier than tellurium, r²SCAN's split-off energies were typically 5% under the measured ones (in Carrier and Wei, arXiv:cond-mat/0403409), while its gaps are usually too narrow, and its spin splittings have had only one test against measurement (Sakano et al., arXiv:1205.3005)."}, "notes": ["The bands, and so the gap, were made self-consistent with spin–orbit coupling, with no atom moved.", "The crystal has an inversion, which with time reversal keeps every level twofold, so no band's spins are split."], "values": {"r²SCAN_gap_without_the_coupling_eV": 0.96, "r²SCAN_gap_with_the_coupling_eV": 0.99, "valence_top_at": "Γ", "conduction_bottom_at": "Γ", "valence_spin_splitting_meV": 0, "valence_spin_splitting_coefficient_α_eV_Å": 0, "conduction_spin_splitting_meV": 0, "conduction_spin_splitting_coefficient_α_eV_Å": 0}, "structure": {"cell": {"a": 12.376, "c": 15.187}, "sites": [["Sn", "18f", 0.0163, 0.1768, 0.3395], ["Sn", "18f", 0.0587, 0.6008, 0.6031], ["Ir", "6c", 0, 0, 0.2416], ["Ir", "18f", 0, 0.4983, 0.2414], ["S", "18f", 0.0178, 0.1819, 0.8348], ["S", "18f", 0.0517, 0.6002, 0.1002]], "relaxed_in": "r²SCAN", "starting_structure": "a calculated one from the Alexandria database"}, "ground_state": {"method": "r²SCAN", "program": "dft", "energy_above_hull_meV_per_atom": 0, "magnetic_order": "none"}, "notes_on_the_results": {"notes": ["Without the coupling, neither edge is a threefold level that lies clear of the other bands, so no split-off energy is given.", "The remaining notes are on the crystal's structure and ground state.", "At its size, the gap in r²SCAN is typically 20 to 40% too narrow, by our tests, and can be under half the real one."]}, "run_times": {"this_property": ["r²SCAN+SOC single point with band energies (32 atoms, 3×3×3 k-mesh, with a search for the band edges over many further k-points): 33 s on 16 vCPUs (AMD EPYC)."]}}